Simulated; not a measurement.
{"formula": "AlI3", "space_group": "P2_1/c", "property": "Bader charges", "method": {"name": "r²SCAN+rVV10, with Bader's analysis of the density", "program": "our DFT code", "known_error": "In our tests on over 100 crystals, our DFT code's and VASP's mean charges of an element differed by 0.01 e in the median, and by about 0.3 e at most, in perchlorates, where our DFT code's match a calculation with all the electrons."}, "notes": ["A Bader charge is not an oxidation state: in a salt it's usually smaller, and in an alloy it also counts how the atoms share the space.", "Our own script averages the atoms' charges, and gives any maximum of the density on a bond between two like atoms of a non-metal or metalloid to those atoms.", "The values leave out spin–orbit coupling.", "The remaining notes are on the crystal's structure and ground state.", "In a crystal of molecules, the gap in r²SCAN+rVV10 was typically 35 to 45% narrower than by G₀W₀ in our tests.", "With spin–orbit coupling a gap in r²SCAN+rVV10 is usually too narrow, so it needn't be nearer the real one than the gap without."], "values": {"mean_charges_e": {"Al": 2.17, "I": -0.72}, "mean_basin_volumes_Å3": {"Al": 7.1, "I": 52.2}}, "structure": {"cell": {"a": 9.568, "b": 6.048, "c": 11.899, "beta": 107.98}, "sites": [["Al", "4e", 0.1952, 0.0017, 0.0484], ["I", "4e", 0.0008, 0.7299, 0.3817], ["I", "4e", 0.3291, 0.2468, 0.4526], ["I", "4e", 0.3314, 0.7479, 0.7108]], "relaxed_in": "r²SCAN+rVV10", "starting_structure": "a measured one from the Crystallography Open Database"}, "ground_state": {"method": "r²SCAN+rVV10", "program": "our DFT code", "energy_above_hull_meV_per_atom": 0, "magnetic_order": "none"}, "run_times": {"this_property": ["Our DFT code, r²SCAN+rVV10 single point with Bader charges (16 atoms, 60 k-points): 34 s on 16 vCPUs (Intel Xeon)."]}}